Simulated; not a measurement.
{"formula": "SrSO4", "space_group": "P2_1/c", "property": "refractive index and optical absorption", "method": {"name": "r²SCAN by independent particles, moved to HSE06's gap, without excitons, local fields, phonons or spin–orbit coupling", "program": "dft", "known_error": "In our tests on 54 crystals with direct gaps over 1.2 eV, it missed the refractive index measured below the gap by 3% on average, while Abbe numbers were about a quarter too high, and absorption near the edge was often only half the measured."}, "notes": ["The onsets share the error of HSE06's gap. In our tests on 19 crystals other than halides to which it gave over 6 eV, HSE06 missed the measured gap, mostly an edge of absorption, by 0.65 eV on average, and was usually too narrow.", "The remaining notes are on the crystal's structure and ground state.", "The gap in r²SCAN is typically 20 to 30% too narrow, by our tests."], "structure": {"cell": {"a": 6.6, "b": 7.17, "c": 8.452, "beta": 127.11}, "sites": [["Sr", "4e", 0.179, 0.1614, 0.2797], ["S", "4e", 0.3062, 0.6658, 0.1943], ["O", "4e", 0.1272, 0.6732, 0.6246], ["O", "4e", 0.2059, 0.5151, 0.2484], ["O", "4e", 0.3179, 0.6107, 0.0311], ["O", "4e", 0.4338, 0.2168, 0.1355]], "relaxed_in": "r²SCAN", "starting_structure": "a guess, made by putting other elements into another crystal's structure, and relaxing or resizing it with learned potentials"}, "values": {"refractive_index_at_long_wavelengths": 1.63, "electronic_permittivity": 2.67, "refractive_index_at_589_nm": 1.64, "refractive_index_at_589_nm_by_polarisation": {"along b": 1.63, "perpendicular to the ab plane": 1.64, "along a": 1.66}, "birefringence_at_long_wavelengths": 0.028, "birefringence_at_589_nm": 0.03, "abbe_number": 84, "onset_of_direct_absorption_at_1_per_μm_eV": 9.1, "onset_above_band_gap_eV": 1.08, "onset_of_direct_absorption_at_10_per_μm_eV": 9.26, "direct_absorption_at_589_nm_per_μm": 0, "efficiency_of_an_ideal_solar_cell_0.5_μm_thick_by_direct_absorption_percent": 0.0}, "measured": ["Measured on SrSO4 (celestite, Pnma): refractive index 1.63 (at 589 nm).", "Measured on SrSO4 (celestine, Pnma): refractive index 1.622.", "Measured on SrSO4 (celestite, Pnma): refractive index 1.6237 (at 589 nm).", "Measured on SrSO4 (celestite, Pnma): refractive index 1.62 (at 589 nm, single value).", "Measured on SrSO4 (celestine): refractive index 1.624 (at 589 nm, orthorhombic).", "Measured on SrSO4 (celestite, Pnma): size of the birefringence 0.009 (single crystal, at 589 nm).", "Measured on SrSO4 (celestine, Pnma): size of the birefringence 0.009 (at 589 nm, gamma minus alpha)."], "ground_state": {"method": "r²SCAN", "program": "dft", "energy_above_hull_meV_per_atom": 0, "magnetic_order": "none"}, "notes_on_the_results": {"notes": ["Every transition is moved up by 1.16 eV, which makes the least direct gap 8.02 eV, as in HSE06. That is also its band gap.", "The transition across r²SCAN's least direct gap, at Γ, is forbidden or nearly so: its Kane energy 2|p|²/m is under 0.01 eV. The first transition at that point whose mean Kane energy is 1 eV or more lies 1.66 eV higher.", "Direct absorption that is under 1 per μm, but can still matter in a thick piece, begins at the least direct gap of 8.02 eV.", "The polarisations' onsets lie close together: their spread, from where one reaches 1 per μm to where all do, is 0.08 eV.", "Up to 15 eV, the mean ε₂, smoothed by 0.1 eV, has a peak of 4.4 at 12.0 eV."]}, "run_times": {"this_property": ["HSE06 single point with band energies (24 atoms, 3×3×3 k-mesh, bands at 8 k-points): 26 s on 16 vCPUs (AMD EPYC).", "r²SCAN single point with independent-particle optics (24 atoms, 60 k-points, 180 bands, k·p interpolation between the k-points): 2.0 min on 4 vCPUs (AMD EPYC).", "r²SCAN single point with independent-particle optics (24 atoms, 60 k-points, 1 k-point for the optics, 73 empty bands): 42 s on 4 vCPUs (AMD EPYC).", "Together these used 18 vCPU-minutes."]}}